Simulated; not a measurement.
{"formula": "BaCu3Al2", "space_group": "Cmcm", "property": "optical response and colour of a metal", "method": {"name": "r²SCAN", "program": "dft", "known_error": "In our tests on 21 metals, its reflectance near 633 nm missed the measured one by 4 percentage points in the median, but by 19 to 28 in copper, TiN and AuAl₂, and in an earlier test by 38 in VN."}, "notes": ["The spectrum is that of independent particles, without local fields or spin–orbit coupling. The free electrons' damping isn't calculated, but taken as 0.1 eV. The transitions between bands are smeared by 0.1 eV, and their lifetimes, which would smooth peaks and dips, are left out.", "A reflectance is a flat surface's at normal incidence, and the colour is that of its mirror reflection in daylight. They and ε are means over polarisations. The film is free-standing and has that mean ε, and the sunlight is AM1.5G. The sphere is far smaller than the wavelength, and a value for a range is a mean over photon energy. The dip is the lowest clear local minimum from 390 to 750 nm, and its place is only rough.", "r²SCAN puts the filled d bands of Cu too high, so any transitions from them begin too low, in a true metal by some tenths of an eV.", "The lowest plasmon is taken as the first energy at which ε₁ rises through zero with an ε₂ under 2, or under 5 if that zero is sharp. The strongest peak of energy loss can lie far higher. Over 8 eV ε₁ often grazes zero, so the plasmon can be many eV wide, and another zero could have counted. Its energy hasn't been tested against measurement."], "structure": {"cell": {"a": 10.572, "b": 8.066, "c": 5.275}, "sites": [["Ba", "4c", 0, 0.1675, 0.25], ["Cu", "4c", 0, 0.5762, 0.25], ["Cu", "8g", 0.2025, 0.7682, 0.25], ["Al", "8e", 0.3033, 0, 0]], "relaxed_in": "r²SCAN", "starting_structure": "a calculated one from the Alexandria database"}, "values": {"unscreened_plasma_energy_of_free_electrons_eV": 3.37, "least_unscreened_plasma_energy_over_polarisations_eV": 2.88, "polarisation_of_plasmon_and_onset": "along c", "lowest_plasmon_eV": 11.02, "interband_onset_eV": null, "reflectance_percent": {"450 nm": 49, "550 nm": 54, "633 nm": 54, "650 nm": 54}, "permittivity_at_633_nm": {"ε1": -1.5, "ε2": 19}, "dip_in_reflectance": {"wavelength_nm": 460, "reflectance_percent": 49}, "interband_ε2": {"0.5 eV": 81, "0.75 eV": 49, "1 eV": 35, "1.25 eV": 26, "1.5 eV": 18, "2 eV": 18, "3 eV": 12, "5 eV": 5.3}, "plasmonic_quality_−ε1/ε2_at_633_nm": 0.08, "colour_CIELAB": {"L*": 78, "a*": 0, "b*": 4, "C*": 4}, "sunlight_absorbed_by_an_opaque_piece_percent": 41, "daylight_through_a_10_nm_film_percent": 27, "width_of_hyperbolic_range_eV": 0.0, "absorption_of_a_small_sphere_in_water_um2_per_um3": {"400 to 700 nm": 18, "700 to 1350 nm": 6.3}, "mean_interband_ε2_from_800_to_2500_nm": 38}, "ground_state": {"method": "r²SCAN", "program": "dft", "energy_above_hull_meV_per_atom": 4, "magnetic_order": "none"}, "notes_on_the_results": {"notes": ["The free electrons' plasma energy is 3.37 eV (2.9 along a, 3.3 along b and 3.9 along c). The plasmon is given for light polarised along c, where the crystal conducts best. That polarisation's ε₁ first rises through zero at 2.65 eV, but with an ε₂ of 14 that is too damped to count as a plasmon. The lowest zero that is sharp, or has little loss, is the plasmon at 11.02 eV.", "For light polarised along c, the ε₂ of the transitions between bands is already over 1 at 0.3 eV, the lowest energy that is looked at, so no onset is given. A clear window, in which it stays under 1 just above the plasmon, is looked for only where the plasmon lies under 5 eV.", "At 633 nm, by axis, ε is 0.77 + 16i along a, −0.31 + 21i along b and −5.0 + 19i along c. Depending on the polarisation, it reflects 49% along a, 55% along b and 59% along c, a contrast of 9 points by the unrounded values.", "The absorption of a small sphere of it in water has no strong, clear peak between 0.5 and 5 eV, but rises to 98 μm² per μm³ by 5 eV. The sphere's plasmon needs ε₁ near −3.5 and a small ε₂.", "From 1.70 eV to 2.30 eV, ε₁ is negative for one polarisation and positive for another, and that is the widest of several such stretches. But to count as hyperbolic it has to be larger in size than ε₂ in both, and no such range is 0.05 eV wide. Within that stretch it comes nearest at 1.80 eV, where ε is 0.20 + 17i along a, 2.8 + 17i along b and −4.2 + 20i along c."]}, "run_times": {"this_property": ["r²SCAN single point with independent-particle optics (12 atoms, 256 k-points, 64-point k-mesh for the optics, 150 bands, k·p interpolation between the k-points): 1.7 min on 4 vCPUs (AMD EPYC)."]}}